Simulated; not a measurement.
{"step": "(CH3)3CNH2* → (CH3)3CNH* + H*", "covered_by": "(CH3)3CN*, 5 in the cell, or 2.9 a nm²", "face": "Mo(110)", "about": "Part of a network of reactions for the thermal atomic layer deposition of Mo on itself. The slab was cut from the crystal at rev-vdW-DF2's lattice (a = 3.149 Å), and is 6.7 Å thick, with its lowest 50% of atoms held. In rev-vdW-DF2's tests of this slab with Cl, CO and an adatom, a finer k-mesh than the energies' moved an energy of adsorption by up to 0.03 eV (1.5%), a wider cell (where the site was the same) by 0.02 eV (0.8%), and more held layers by 0.02 eV (0.9%), where the percentages are of those energies' mean size. ", "method": "Plane-wave PAW DFT in our DFT code. rev-vdW-DF2 made the structures and vibrations, from starts that learned potentials proposed, and r²SCAN+rVV10, optB88-vdW and RPBE are single points on those structures. optB88-vdW is close kin to rev-vdW-DF2, so their agreement shows little. RPBE has no dispersion, so it binds large fragments too weakly, to the slab and to each other. A star marks what is adsorbed. Energies are electronic, with no zero-point energy unless they say so. PET-MAD ran with D3 dispersion. The slab is Mo100, with its lowest 50 atoms held, in a cell of 1.75 nm² by 25 Å, with a dipole correction. Its k-mesh is 2×2 shifted for structures and 3×3 for energies, which are extrapolated from a Gaussian smearing of 0.2 eV. Each energy had a search for lower electronic states. rev-vdW-DF2's also tested for a magnet, and the other methods have spin only where it found one. In a bond or a structure the slab's atoms are marked (s) and the layer's (l), and z is from the slab's highest atom under the layer alone. Atoms count as bonded within 1.22 times the sum of their covalent radii plus 0.1 Å, and hollows of different stacking aren't told apart. Wavenumbers are with the slab held still, so by the reduced mass the stretch of a bond to one of its atoms is too low, by up to about half where that atom is much the lighter. The layer is held still too, so the stretch of a heavy atom's bond to one of its light atoms can be several times too low. The layer's copies are spectators, and whatever the equation names is added to them. Every structure has that same count, which stay whole on the slab but are arranged anew, and its energy is taken against the layer alone, as its own search arranged it, which needn't be the lowest way. What is added can squeeze the spectators into the rest of a small cell, which can cost more than on a wide face at this coverage. Only a metal atom that is added, bare or in a complex, may bond to spectators, and not if one of its ligands is their like. Any other bond to one counts as another species, and so as another step. Whether such a layer would form, or last at a process's temperature, isn't tested here. Each reactant and product is at its lowest found, in a cell of its own with the whole layer.", "the_layer_alone_in_rev-vdW-DF2": {"copies_by_their_bonds": {"N to 3 Mo": 5}}, "search": "The learned potential PET-MAD began 18 scans and 40 guesses with the bonds half made, tried tops in 112 further arrangements of the spectators, and refined the lowest. DFT tried 3 of its lowest paths, and a lower one may exist. Moves between sites, of the spectators too, are taken to be faster than the step.", "known_errors": ["Against 15 barriers of small molecules on Ru, Rh, Ir and NiAl, derived from measurements (three are those of functionals that match molecular beams, one of them RPBE), the mean absolute error was 0.41 eV (46% of the mean size) in rev-vdW-DF2, 0.50 (55%) in r²SCAN+rVV10, 0.35 (39%) in optB88-vdW and 0.16 (18%) in RPBE. On average rev-vdW-DF2 put the 7 from the gas 0.56 eV (77%) too low, the 5 splittings on the surface 0.29 eV (31%) too low and the 3 recombinations 0.28 eV (22%) too high. In rev-vdW-DF2, 29 differences between them of over 0.2 eV (0.87 on average) were 58% off, and 86% had the right sign. So rev-vdW-DF2 missed our pass mark (0.2 eV and 25%, with differences under 50% off and 85% right in sign). RPBE met it. Trends between faces are barely tested. No measured case had a halogen, a precursor or a large ligand, or was on Mo or a silicide.", "That check is of clean faces. Among spectators only two values were checked, water's binding among O on Ru and CO's barrier to burning among O on Rh (with 0.44 of a layer, against the measured 0.5), and the mean absolute error was 0.18 eV (20% of the mean size) in rev-vdW-DF2, 0.33 (37%) in r²SCAN+rVV10, 0.18 (21%) in optB88-vdW and 0.27 (30%) in RPBE. These are too few for a pass.", "A lower arrangement may exist. A fragment that is no step's reactant has seldom had such a start.", "Of 161 random states and tops on covered faces, a search twice as long from another seed found one lower by over 0.1 eV for 29 (18%), by 1.12 eV at most, and only a higher one for 25. It found one for 1 of the 2 that had none.", "In 14 random cases with no spin in the narrower cells, VASP's r²SCAN+rVV10 gave the saddles' heights over their two ends within 0.008 eV of this program's on average (1.0% of their mean size), and 0.04 eV at worst."], "outcome": "The top is a saddle that was converged on DFT's forces, with a negative curvature along its mode. DFT relaxations from its two sides gave the structures before and after it. Those could stop at 0.05 eV/Å, so either may be a shelf and no true minimum.", "top_above_the_reactants_eV": {"covered": {"rev-vdW-DF2": 0.85, "r²SCAN+rVV10": 0.86, "optB88-vdW": 0.91, "RPBE": 1.04, "range": "0.19 eV, 21% of their mean size (0.06 eV without RPBE)"}, "clean": {"rev-vdW-DF2": 0.67, "r²SCAN+rVV10": 0.68, "optB88-vdW": 0.75, "RPBE": 0.92}}, "top_above_the_free_molecule_eV": {"covered": {"rev-vdW-DF2": 0.44, "r²SCAN+rVV10": 0.3, "optB88-vdW": 0.33, "RPBE": 2.44, "range": "2.14 eV, 244% of their mean size (0.14 eV without RPBE)", "signs": "agree"}, "clean": {"rev-vdW-DF2": -0.67, "r²SCAN+rVV10": -0.81, "optB88-vdW": -0.65, "RPBE": 0.56}}, "rise_of_the_top_from_the_clean_face_eV": {"rev-vdW-DF2": 1.1, "r²SCAN+rVV10": 1.11, "optB88-vdW": 0.98, "RPBE": 1.88, "range": "0.90 eV, 71% of their mean size (0.13 eV without RPBE)", "signs": "agree"}, "rates": {"about": "By transition-state theory, at kT/h over the highest in free energy of the top and the two sides, with no tunnelling, diffusion or count of equivalent paths. Where two fragments meet, a constant is per site, and is to be multiplied by both coverages. The adsorbate's atoms vibrate harmonically on a rigid slab, with imaginary modes and those under 50 cm⁻¹ raised to that, which understates the entropy of what is loosely bound. They leave out the layer's own vibrations and the entropy of its arrangements. The products apart have no energy here, so no rise to them is counted.", "°C": [200, 300, 400], "forward": {"rev-vdW-DF2_zero_point_change_to_the_top_eV": -0.22, "rev-vdW-DF2_prefactor_over_the_top_at_300_°C_per_s": "4.4e+12", "log10_rate_constant_per_s": {"rev-vdW-DF2": [5.9, 7.1, 8.0], "r²SCAN+rVV10": [5.8, 7.1, 8.0], "optB88-vdW": [5.3, 6.6, 7.6], "RPBE": [3.9, 5.5, 6.6], "range": [2.0, 1.6, 1.4], "range_without_RPBE": [0.6, 0.5, 0.4]}}, "from_the_gas": {"about": "Of an ideal gas that is trapped at every collision, and then either leaves or takes this step, on 15 sites a nm². It assumes a free way to where the path begins, which may be a ready hole in the layer, so the real chance may be orders of magnitude lower.", "collisions_per_site_and_s_at_10_Pa": [9400.0, 8600.0, 7900.0], "log10_chance_per_collision_if_the_way_in_is_free": {"rev-vdW-DF2": [-8.5, -7.8, -7.3], "r²SCAN+rVV10": [-7.0, -6.6, -6.2], "optB88-vdW": [-7.3, -6.8, -6.4], "RPBE": [-29.7, -25.4, -22.2], "range": [22.7, 18.8, 16.0], "range_without_RPBE": [1.5, 1.2, 1.1]}}}, "in_rev-vdW-DF2": {"apart": {"(CH3)3CNH2*": "N to 1 Mo", "H*": "H to 3 Mo"}, "along_the_path": {"before": {"eV_against_the_top_on_the_structures_mesh": -0.86, "parting_N14–H15_Å": 1.03, "bonded": "N to 1 Mo"}, "top": {"eV_against_the_top_on_the_structures_mesh": 0.0, "parting_N14–H15_Å": 1.44, "bonded": "N to 1 Mo; H to 1 Mo"}, "after": {"eV_against_the_top_on_the_structures_mesh": -1.14, "parting_N14–H15_Å": 2.59, "bonded": "N to 2 Mo; H to 2 Mo"}}, "at_the_top": {"bonds_to_the_slab_Å": {"N14–Mo(s)": [2.2], "H15–Mo(s)": [2.02]}, "own_bonds_Å": {"C1–C5": 1.53, "C5–C6": 1.53, "C5–C10": 1.53, "C5–N14": 1.5}, "bader_charge_e": -0.45, "bader_charges_e": {"C1": 0.01, "C5": 0.33, "C6": 0.02, "C10": 0.01, "N14": -1.02}, "work_function_eV": {"the_layer_alone": 3.5, "with_it": 3.32}, "wavenumbers_cm-1": "1329i 85 109 129 142 165 219 233 300 311 356 365 377 450 480 511 748 847 904 907 925 936 1013 1023 1109 1169 1169 1209 1308 1338 1339 1369 1412 1422 1424 1437 1448 1455 2908 2920 2951 2979 2991 3005 3007 3015 3051 3322", "to_the_nearest_spectators_Å": ["H16–H(l) 1.85", "H12–H(l) 1.95", "H4–H(l) 2.20"], "structure_Å": "C1 0.00 0.00 4.61; H2 0.20 0.49 5.57; H3 -1.02 -0.40 4.64; H4 0.71 -0.84 4.51; C5 0.16 1.01 3.47; C6 -0.90 2.10 3.61; H7 -0.89 2.78 2.74; H8 -0.75 2.70 4.52; H9 -1.90 1.64 3.65; C10 1.58 1.60 3.53; H11 2.33 0.79 3.53; H12 1.75 2.20 2.62; H13 1.72 2.23 4.42; N14 -0.02 0.35 2.14; H15 -1.24 0.31 1.40; H16 -0.05 -0.67 2.27; Mo(s) 0.07 1.06 0.06; H(l) -0.63 -2.34 2.80; H(l) 3.37 3.29 2.76; H(l) 2.12 -1.47 2.94"}}, "notes": ["Some of the clean face's values are from a cell of another width.", "In RPBE the reactant lies above the free molecule at this structure, so barriers and rates from that state mean little there."], "run_times": ["a search for a fragment's layers with the learned potential PET-MAD (226 atoms): 4,236 s on 16 vCPUs (AMD EPYC).", "anneals by molecular dynamics, and relaxations with a learned potential, and not DFT (170 atoms): 142 s on one shared H100.", "relaxations with a learned potential, and not DFT (170 atoms): 2 s on one shared H100.", "rev-vdW-DF2 relaxation of a slab in our DFT code, 4 runs (170 atoms): 277 to 563 s each on 16 vCPUs (AMD EPYC).", "a run of our DFT code that needed more memory, 2 runs (170 to 186 atoms): 297 to 340 s each on 16 vCPUs (AMD EPYC).", "rev-vdW-DF2 single point on a slab in our DFT code, with a search for lower electronic states, 2 runs (170 to 186 atoms): 303 to 410 s each on 32 vCPUs (AMD EPYC, Intel Xeon).", "a search for a fragment's poses with the learned potential PET-MAD (116 atoms): 726 s on 16 vCPUs (AMD EPYC).", "a search for a step's saddles with the learned potential PET-MAD, 2 runs (116 to 186 atoms): 1,632 to 3,066 s each on 16 vCPUs (Intel Xeon).", "a search for a fragment's poses among spectators with the learned potential PET-MAD (186 atoms): 925 s on 16 vCPUs (AMD EPYC).", "rev-vdW-DF2 search for a saddle and its ends in our DFT code, with the learned potential PET-MAD choosing the steps (186 atoms): 4,353 s on 16 vCPUs (Intel Xeon).", "r²SCAN+rVV10 single point on a slab in our DFT code, with a search for lower electronic states, 2 runs (170 to 186 atoms): 345 to 463 s each on 16 vCPUs (AMD EPYC, Intel Xeon).", "optB88-vdW single point on a slab in our DFT code, with a search for lower electronic states, 2 runs (170 to 186 atoms): 108 to 120 s each on 16 vCPUs (AMD EPYC).", "RPBE single point on a slab in our DFT code, with a search for lower electronic states, 2 runs (170 to 186 atoms): 95 to 277 s each on 16 vCPUs (AMD EPYC, Intel Xeon).", "rev-vdW-DF2 single point on a slab in our DFT code, with a search for lower electronic states (170 atoms): 82 s on 16 vCPUs (AMD EPYC).", "rev-vdW-DF2 force constants of an adsorbate by finite differences in our DFT code, 3 runs (186 atoms): 1,221 to 2,148 s each on 16 vCPUs (AMD EPYC, Intel Xeon)."]}